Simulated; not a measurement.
{"formula": "Cr(Se2O5)(SeO4)", "space_group": "Cc", "property": "electric field gradients and quadrupole couplings", "method": {"name": "r²SCAN", "program": "dft", "known_error": "In our tests on 74 crystals, none a known magnet or with a U, 83 quadrupole couplings lay typically 10% from the measured ones, but small ones can be far off, and in four salts with nearly degenerate d orbitals Fe's Mössbauer splittings were mostly 1.6 to 3 times too large."}, "notes": ["The gradients are for atoms at rest. Vzz is the tensor's principal value of largest size. A coupling is the size of eQVzz/h, for the isotope's tabulated quadrupole moment Q (Stone, IAEA, INDC(NDS)-0833, 2021). A site's number counts its element's sites in the structure's order.", "The gradients are those of the magnetic state, whose order, uneven filling of the orbitals or slight distortion can give a site a gradient or an asymmetry that the structure's symmetry forbids. Where it makes a site's atoms differ, the largest is given. An NQR line leaves out the hyperfine field of that order, which would split it.", "The remaining notes are on the crystal's structure and ground state.", "r²SCAN can choose the wrong magnetic order, or give one to a crystal that really has none."], "caution": "Some of these results are doubtful; see the notes after them.", "structure": {"cell": {"a": 13.767, "b": 7.737, "c": 9.07, "beta": 127.82}, "sites": [["Cr", "4a", 0, 0.243, 0], ["Se", "4a", 0.0759, 0.4597, 0.7878], ["Se", "4a", 0.2496, 0.0062, 0.2571], ["Se", "4a", 0.3708, 0.478, 0.6357], ["O", "4a", 0.0579, 0.4562, 0.9554], ["O", "4a", 0.0651, 0.324, 0.2461], ["O", "4a", 0.1479, 0.1517, 0.0837], ["O", "4a", 0.1858, 0.0917, 0.832], ["O", "4a", 0.2383, 0.4378, 0.9164], ["O", "4a", 0.3111, 0.1057, 0.6855], ["O", "4a", 0.351, 0.154, 0.4206], ["O", "4a", 0.4232, 0.3286, 0.2463], ["O", "4a", 0.4509, 0.4665, 0.5519]], "relaxed_in": "r²SCAN", "starting_structure": "a calculated one from the Alexandria database"}, "values": {"sites": {"Cr": {"Vzz_1e21_V_per_m2": 6.9, "asymmetry": 0.99, "isotope": "53Cr", "quadrupole_coupling_size_MHz": 25.0, "highest_NQR_line_MHz": 14.4}, "Se1": {"Vzz_1e21_V_per_m2": -35.9, "asymmetry": 0.47}, "Se2": {"Vzz_1e21_V_per_m2": -13.7, "asymmetry": 0.48}, "Se3": {"Vzz_1e21_V_per_m2": -32.9, "asymmetry": 0.32}, "O1": {"Vzz_1e21_V_per_m2": 14.3, "asymmetry": 0.35, "Vzz_axis": "towards a neighbouring Se", "isotope": "17O", "quadrupole_coupling_size_MHz": 8.87, "highest_NQR_line_MHz": 2.6}, "O2": {"Vzz_1e21_V_per_m2": 13.6, "asymmetry": 0.39, "Vzz_axis": "towards a neighbouring Se", "isotope": "17O", "quadrupole_coupling_size_MHz": 8.42, "highest_NQR_line_MHz": 2.46}, "O3": {"Vzz_1e21_V_per_m2": 13.7, "asymmetry": 0.25, "Vzz_axis": "towards a neighbouring Se", "isotope": "17O", "quadrupole_coupling_size_MHz": 8.47, "highest_NQR_line_MHz": 2.51}, "O4": {"Vzz_1e21_V_per_m2": 18.4, "asymmetry": 0.13, "Vzz_axis": "towards a neighbouring Se", "isotope": "17O", "quadrupole_coupling_size_MHz": 11.4, "highest_NQR_line_MHz": 3.4}, "O5": {"Vzz_1e21_V_per_m2": 17.3, "asymmetry": 0.58, "Vzz_axis": "at 25° to its shortest bond (to Se)", "isotope": "17O", "quadrupole_coupling_size_MHz": 10.7, "highest_NQR_line_MHz": 3.03}, "O6": {"Vzz_1e21_V_per_m2": 18.3, "asymmetry": 0.11, "Vzz_axis": "towards a neighbouring Se", "isotope": "17O", "quadrupole_coupling_size_MHz": 11.3, "highest_NQR_line_MHz": 3.39}, "O7": {"Vzz_1e21_V_per_m2": 15.1, "asymmetry": 0.11, "Vzz_axis": "towards a neighbouring Se", "isotope": "17O", "quadrupole_coupling_size_MHz": 9.37, "highest_NQR_line_MHz": 2.8}, "O8": {"Vzz_1e21_V_per_m2": 14.1, "asymmetry": 0.16, "Vzz_axis": "towards a neighbouring Se", "isotope": "17O", "quadrupole_coupling_size_MHz": 8.73, "highest_NQR_line_MHz": 2.61}, "O9": {"Vzz_1e21_V_per_m2": 14.6, "asymmetry": 0.31, "Vzz_axis": "towards a neighbouring Se", "isotope": "17O", "quadrupole_coupling_size_MHz": 9.03, "highest_NQR_line_MHz": 2.66}}}, "ground_state": {"method": "r²SCAN", "program": "dft", "energy_above_hull_meV_per_atom": 73, "magnetic_order": "ferromagnetic"}, "notes_on_the_results": {"notes": ["By Löwdin's projections, O4's p orbital along the axis of Vzz holds 1.34 electrons, and the two across it 1.77 each on average; O5's p orbital along the axis of Vzz holds 1.31 electrons, and the two across it 1.78 each on average; O6's p orbital along the axis of Vzz holds 1.34 electrons, and the two across it 1.78 each on average. These counts move charge from anions to cations, so they compare only between sites with like neighbours, and to about 0.03 electron. In our tests such counts followed large changes of a gradient, but not always those of about 10%.", "Where the asymmetry is near 1, Vzz's sign and axis say little.", "The remaining notes are on the crystal's structure and ground state.", "Without a U, the gap in r²SCAN of a compound with moments on an open d shell can be several times too narrow."]}, "run_times": {"this_property": ["r²SCAN single point with electric field gradients (26 atoms, 128 k-points, spin-polarised): 74 s on 16 vCPUs (AMD EPYC).", "r²SCAN single point (26 atoms, 128 k-points, spin-polarised): 1.9 min on 16 vCPUs (AMD EPYC).", "Together these used 49 vCPU-minutes."]}}